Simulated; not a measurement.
{"formula": "LaCuOSe", "space_group": "P4/nmm", "property": "vacancy", "of": {"defect": "O vacancy", "charge": 0}, "method": {"name": "r²SCAN supercell, relaxed in a fixed cell", "program": "dft", "known_error": "In 25 pure metals the vacancy's energy was 0.3 eV from the measured one on average and up to 1.1 eV off, and O's in twelve oxides 0.8 eV and up to 1.9; no alloy or metallic compound was checked, and of magnetic compounds only two oxides, whose O vacancies were 0.3 and 0.9 eV too high."}, "notes": ["It is in a supercell of 64 atoms that repeats every 11.5 Å.", "In the compound the chemical potential of O is at most its element's, and wherever it is lower, the vacancy costs less by as much.", "Only the neutral defect was calculated, though in a crystal with a gap a charged one may cost less.", "The remaining notes are on the crystal's structure and ground state.", "r²SCAN puts Cu's and Ag's filled d levels too high, so such a compound's gap is typically 0.6 to 1.1 eV too narrow, and can close."], "values": {"formation_energy_with_its_atom_put_in_its_element_eV": 6.6, "the_same_with_no_atom_moved_eV": 6.73, "element_as": "O₂ molecules", "change_of_net_moment_muB": 0.0}, "structure": {"origin_choice": 2, "cell": {"a": 4.057, "c": 8.815}, "sites": [["La", "2c", 0.25, 0.25, 0.3596], ["Cu", "2a", 0.75, 0.25, 0], ["O", "2b", 0.75, 0.25, 0.5], ["Se", "2c", 0.25, 0.25, 0.8331]], "relaxed_in": "r²SCAN", "starting_structure": "a measured one from the Crystallography Open Database"}, "ground_state": {"method": "r²SCAN", "program": "dft", "energy_above_hull_meV_per_atom": 0, "magnetic_order": "none"}, "notes_on_the_results": {"notes": ["Relaxing moves the nearest atoms: 4 La by 0.06 Å outwards.", "The crystal's gap in r²SCAN is 1.84 eV, and the vacancy leaves 2.0 electrons in it, about 1.2 eV above the valence band.", "A learned potential (PET-OMat) gave DFT its first guess, and found no other low minimum by pushing the atoms around this vacancy."]}, "run_times": {"this_property": ["The learned potential PET-OMat, relaxations of a supercell with a vacancy (63 atoms, 1 defect position): 35 s on 16 vCPUs (AMD EPYC).", "r²SCAN relaxation in a fixed cell, 2 runs (2×2×2 k-mesh): 23 s (63 atoms, 5 steps) and 24 s (64 atoms, 4 steps) on 16 vCPUs (AMD EPYC).", "r²SCAN single point, 3 runs (63 atoms): from 23 s (16 k-points) to 33 s (2×2×2 k-mesh, spin-polarised) on 16 vCPUs (AMD EPYC), summing to 82 s.", "r²SCAN single point, 2 runs: 7 s (8 atoms, 128 k-points) and 35 s (63 atoms, 2×2×2 k-mesh) on 4 vCPUs (AMD EPYC).", "r²SCAN single point (8 atoms, 64 k-points): 8 s on 4 vCPUs (AMD EPYC).", "Together these used 47 vCPU-minutes.", "Its runs, timed or not, include those on the perfect crystal, but not any shared ones behind its element's energy."]}}